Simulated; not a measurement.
{"what": "The passage of one Cs atom through monolayer 1H-MoSe₂ with a vacancy of one Mo and three of its Se neighbours (cut from the upper face).", "series": ["Metals through monolayer 1H-MoSe₂ with a vacancy of one Mo and three of its Se neighbours (cut from the upper face) (the metal changes)", "Cs through openings in monolayer 1H-MoSe₂ (the opening changes)"], "method": "Plane-wave PAW DFT in our DFT code, with a smooth cutoff about 450 eV, Gaussian smearing of 0.01 eV, a dipole correction and a search for lower electronic states at each minimum and top. Structures, and every value that names no other method, are from r²SCAN+rVV10 on Γ alone, at its own lattice constant. The values of HSE06+rVV10, rev-vdW-DF2, RPBE are single points at those structures, and not their own minima or saddles. HSE06's rVV10 has our DFT code's own fitted damping. RPBE has no dispersion. Each value under energies includes the change that r²SCAN+rVV10 gave on a Γ-centred 3×3 k-mesh. The periodic cell is neutral, with one guest, and the sheet free-standing, with no substrate, metal film or field. Energies are static, with no zero-point or thermal terms, and with collinear spin and no spin–orbit coupling.", "search": "The learned potential PET-MAD-S 1.6 proposed the structures: it dropped the atom on up to ten spots of each face (or of one, where they're alike) and put it at 16 random places in the sheet, all within 2.5 Å of the defect's middle, and relaxed 15 ways through, of which 1 had its minima relaxed in DFT. The minima and tops given here were then relaxed in r²SCAN+rVV10, with every atom free and the cell fixed, the tops by a climbing elastic band. The atom was also dropped into the widest channel in r²SCAN+rVV10 itself. The path is the lowest over all those hops, which may be joined through copies by symmetry. Hops that looked far lower than the highest weren't climbed. No path was tried on which the atom stays behind in place of one of the sheet's, so a lower route may exist.", "lab_check": "The barriers are unchecked, as we found no measured one for a metal's passage through a known opening. Against related measurements, mostly on supported sheets or bulk crystals, r²SCAN+rVV10 missed two of our marks. Taking a top under the free atom's energy plus 0.3 eV as passable, it gave 4 of 5 reported outcomes (3 of them inferred with DFT's help), but not the only one that was blocked, Au at bilayer silica. For K on graphene it gave a binding 46% (0.46 eV) stronger, and a height just over 7% lower, than those on graphite, against marks of 25% and 7%. It met our marks on 6 bond lengths in graphene's holes (1.2% off on average; 4 are EXAFS fits of N-doped carbon powders) and on adatoms' sites and magnetism (5 of 6 right, but not Co's site).", "known_errors": "The search can miss a lower path or minimum. A second one, with other random starts and twice the effort, moved 5 of 58 random cases' barriers by over 0.1 eV: one down by 0.4 eV (53%), and four up by 8 to 14%. Another learned potential led DFT to a barrier over 0.1 eV lower in 2 of 27 (by 4 to 5%), and to such a deeper minimum in 1 of 28 (by 7% of its binding). Cells about twice as large moved 10 barriers by 0.05 eV on average (1.5% of their mean, but 45% of the smallest), and their binding energies by up to 7%, though the cases that depend most on the k-mesh weren't among them. In 4 cases VASP, on the same structures, differed by up to 0.02 eV in the barrier (at most 8%) and up to 0.13 eV in the binding energy (29% of that one).", "definitions": "A minimum counts if the guest has pulled none of the sheet's atoms from its place and lies within 3.3 Å of the defect's axis, or else only where no other was found. A landing is the lowest such one that an atom dropped from that side relaxed into, which can lie within the sheet, or at which the proposed paths stopped at over 2.2 Å from the middle on that side, if the way from there has the same top. A barrier is the path's top over that landing, so it leaves out the energy to get away again afterwards. The binding energy is the free atom's and the empty sheet's, less that of the deepest minimum that counts, which needn't lie on the path. A height is over the sheet's middle plane, as that lies about the atom. The solid metal is bcc Cs.", "empty_sheet": {"cell": "Mo26Se51", "unstrained_lattice_constant_A": 3.304, "faces_are_alike": false, "widest_straight_channel_radius_to_the_nuclei_A": 1.8, "cell_moment_muB": {"r²SCAN+rVV10": 0.0, "HSE06+rVV10": 0.0, "rev-vdW-DF2": 0.0, "RPBE": 0.0}, "highest_filled_and_lowest_empty_level_from_the_upper_vacuum_eV": {"r²SCAN+rVV10": [-5.38, -4.5], "HSE06+rVV10": [-5.7, -4.41]}, "about": "This is the lowest form that was found from starts near the plain cut. One whose atoms have hopped to other sites could be lower.", "largest_move_as_the_opening_relaxed_A": 2.61, "rebuilt": "Its lowest form that was found, which is used here, has moved one Se from a height of -1.7 to 0.9 Å."}, "free_atom_moment_muB": {"r²SCAN+rVV10": 1.0, "HSE06+rVV10": 1.0, "rev-vdW-DF2": 1.0, "RPBE": 1.0}, "energies": {"barrier_from_above_eV": {"r²SCAN+rVV10": 4.12, "HSE06+rVV10": 3.66, "rev-vdW-DF2": 4.01, "RPBE": 4.23}, "barrier_from_below_eV": {"r²SCAN+rVV10": 4.12, "HSE06+rVV10": 3.76, "rev-vdW-DF2": 3.93, "RPBE": 4.05}, "binding_energy_eV": {"r²SCAN+rVV10": 3.06, "HSE06+rVV10": 3.11, "rev-vdW-DF2": 2.67, "RPBE": 2.2}, "top_over_the_free_atom_eV": {"r²SCAN+rVV10": 1.06, "HSE06+rVV10": 0.55, "rev-vdW-DF2": 1.34, "RPBE": 2.03}, "deepest_minimum_over_the_solid_metal_eV": {"r²SCAN+rVV10": -2.29}, "top_over_the_solid_metal_eV": {"r²SCAN+rVV10": 1.83}, "deepest_minimum_over_an_adatom_on_the_perfect_sheet_eV": {"r²SCAN+rVV10": -1.23, "HSE06+rVV10": -1.29, "rev-vdW-DF2": -1.2, "RPBE": -1.19}, "top_over_an_adatom_on_the_perfect_sheet_eV": {"r²SCAN+rVV10": 2.89, "HSE06+rVV10": 2.37, "rev-vdW-DF2": 2.81, "RPBE": 3.03}}, "agreement": {"barrier_from_above": "The 4 functionals span 0.57 eV (14% of r²SCAN+rVV10's value), and agree on the sign.", "binding_energy": "The 4 functionals span 0.91 eV (30% of r²SCAN+rVV10's value), and agree on the sign.", "top_over_the_free_atom": "The 4 functionals span 1.48 eV (140% of r²SCAN+rVV10's value), and agree on the sign."}, "rates": {"about": "log₁₀ of the passages a second of an atom at the upper landing, by Arrhenius's law with an assumed, and not calculated, attempt frequency of 10¹³ per second. It leaves out getting away on the far side, and the atom's leaving by easier ways.", "at_100_C": {"r²SCAN+rVV10": -42.6, "HSE06+rVV10": -36.4, "rev-vdW-DF2": -41.2, "RPBE": -44.1, "spread_in_decades": 7.7}, "at_400_C": {"r²SCAN+rVV10": -17.8, "HSE06+rVV10": -14.4, "rev-vdW-DF2": -17.0, "RPBE": -18.7, "spread_in_decades": 4.3}}, "landing_from_above": {"height_A": 3.5, "nearest_neighbours_A": {"Se": [3.64, 3.65, 3.72, 3.75, 3.76], "Mo": [4.09, 4.15]}, "guest_hirshfeld_moment_muB": 0.01, "guest_bader_charge_e": 0.86, "largest_move_of_a_sheet_atom_A": 0.37, "cell_moment_muB": {"r²SCAN+rVV10": 1.0, "HSE06+rVV10": 1.0, "rev-vdW-DF2": 1.0, "RPBE": 1.0}, "highest_filled_and_lowest_empty_level_from_the_upper_vacuum_eV": {"r²SCAN+rVV10": [-4.36, -3.85], "HSE06+rVV10": [-4.74, -3.73]}}, "landing_from_below": {"height_A": -3.37, "nearest_neighbours_A": {"Se": [3.68, 3.68, 3.71, 3.71, 3.75, 3.75], "Mo": [3.99, 3.99]}, "guest_hirshfeld_moment_muB": 0.03, "guest_bader_charge_e": 0.85, "largest_move_of_a_sheet_atom_A": 0.15, "cell_moment_muB": {"r²SCAN+rVV10": 1.0, "HSE06+rVV10": 1.0, "rev-vdW-DF2": 1.0, "RPBE": 1.0}, "highest_filled_and_lowest_empty_level_from_the_upper_vacuum_eV": {"r²SCAN+rVV10": [-5.06, -4.56], "HSE06+rVV10": [-5.4, -4.5]}}, "top_of_the_path": {"height_A": -0.35, "nearest_neighbours_A": {"Se": [3.06, 3.08, 3.21, 3.55, 3.59], "Mo": [3.23, 3.26, 3.54, 3.58, 3.83, 3.84]}, "guest_hirshfeld_moment_muB": 0.05, "guest_bader_charge_e": 0.66, "largest_move_of_a_sheet_atom_A": 1.55, "cell_moment_muB": {"r²SCAN+rVV10": 1.0, "HSE06+rVV10": 1.0, "rev-vdW-DF2": 1.0, "RPBE": 1.0}, "highest_filled_and_lowest_empty_level_from_the_upper_vacuum_eV": {"r²SCAN+rVV10": [-5.14, -4.97], "HSE06+rVV10": [-5.43, -4.85]}, "energy_of_bending_the_sheet_alone_eV": 2.68}, "path": {"about": "From above to below, in r²SCAN+rVV10, without the finer mesh. Energies count from the landing from above, and the images' include the smearing's entropy.", "steps": [{"minimum_eV": 0.0, "height_A": 3.5, "nearest_neighbours_A": {"Se": [3.64, 3.65, 3.72, 3.75, 3.76], "Mo": [4.09, 4.15]}}, {"hop": "climbed", "top_eV": 4.13, "images_height_A": [3.5, 3.51, 2.69, 1.84, 0.88, -0.35, -2.21, -3.06, -3.37], "images_eV": [0.0, 0.22, 1.07, 1.97, 3.25, 4.13, 2.9, 1.14, 0.01], "images_cell_moment_muB": [1.0, 1.0, 1.0, 1.0, 1.0, 1.0, 1.0, 1.0, 1.0]}, {"minimum_eV": 0.01, "height_A": -3.37, "nearest_neighbours_A": {"Se": [3.68, 3.68, 3.71, 3.71, 3.75, 3.75], "Mo": [3.99, 3.99]}}], "crosses_this_far_from_the_axis_A": 0.4}, "structures": {"about": "Cartesian positions in Å, from r²SCAN+rVV10, of the guest and of 24 of the sheet's atoms about its way.", "cell": [[14.866, 8.583, 0.0], [-14.866, 8.583, 0.0], [0.0, 0.0, 17.0]], "empty": ["Mo 3.38 0.04 -0.09", "Se 4.93 -0.96 1.61", "Se 4.98 -0.91 -1.74", "Se -3.30 1.85 1.64", "Se -3.29 1.95 -1.73", "Se 1.49 -0.78 -1.33", "Mo -1.69 2.83 -0.02", "Se 0.00 1.38 0.90", "Se -1.67 4.69 1.64", "Se -1.63 4.73 -1.67", "Mo 1.69 2.83 -0.02", "Se 3.30 1.85 1.64", "Se 3.29 1.95 -1.73", "Se 1.67 4.68 1.64", "Se 1.63 4.73 -1.67", "Mo -1.67 -2.89 -0.21", "Se 0.00 -3.60 1.54", "Se 0.00 -3.84 -1.81", "Mo 1.67 -2.88 -0.21", "Se -3.24 -3.75 1.56", "Se -4.93 -0.96 1.61", "Se -4.98 -0.91 -1.74", "Mo -3.38 0.04 -0.09", "Se -1.49 -0.77 -1.32"], "landing_from_above": ["Cs -1.65 -0.91 3.43", "Mo 3.37 0.04 -0.06", "Se 4.93 -0.97 1.63", "Se 4.96 -0.91 -1.72", "Se -3.26 1.76 1.57", "Se -3.22 1.95 -1.70", "Se 1.40 -0.72 -1.21", "Mo -1.62 2.88 0.02", "Se -0.01 1.40 1.03", "Se -1.66 4.72 1.68", "Se -1.61 4.74 -1.67", "Mo 1.69 2.81 0.02", "Se 3.31 1.85 1.67", "Se 3.27 1.94 -1.71", "Se 1.67 4.69 1.66", "Se 1.62 4.72 -1.65", "Mo -1.75 -2.83 -0.25", "Se -0.03 -3.54 1.49", "Se 0.00 -3.79 -1.80", "Mo 1.72 -2.85 -0.19", "Se -3.28 -3.73 1.55", "Se -4.91 -0.99 1.58", "Se -5.03 -0.95 -1.78", "Mo -3.36 -0.09 -0.19", "Se -1.62 -0.86 -1.66"], "landing_from_below": ["Cs 0.00 1.87 -3.41", "Mo 3.40 0.01 -0.11", "Se 4.94 -0.97 1.61", "Se 5.00 -0.93 -1.74", "Se -3.33 1.81 1.65", "Se -3.31 1.93 -1.73", "Se 1.52 -0.79 -1.38", "Mo -1.77 2.87 0.02", "Se 0.00 1.41 0.75", "Se -1.66 4.74 1.67", "Se -1.65 4.74 -1.66", "Mo 1.78 2.87 0.02", "Se 3.33 1.81 1.66", "Se 3.31 1.93 -1.73", "Se 1.66 4.74 1.67", "Se 1.65 4.74 -1.66", "Mo -1.67 -2.89 -0.22", "Se 0.00 -3.59 1.53", "Se 0.00 -3.85 -1.83", "Mo 1.67 -2.89 -0.22", "Se -3.24 -3.74 1.55", "Se -4.93 -0.97 1.61", "Se -5.01 -0.93 -1.75", "Mo -3.40 0.00 -0.12", "Se -1.53 -0.80 -1.39"], "top_of_the_path": ["Cs -0.03 0.42 -0.47", "Mo 3.50 -0.17 -0.28", "Se 4.94 -1.07 1.54", "Se 5.17 -1.01 -1.87", "Se -3.22 1.58 1.59", "Se -3.01 1.99 -1.55", "Se 2.05 -1.13 -2.10", "Mo -1.57 3.12 0.39", "Se 0.01 2.30 2.14", "Se -1.72 5.00 1.94", "Se -1.53 4.79 -1.46", "Mo 1.60 3.11 0.41", "Se 3.24 1.64 1.65", "Se 3.02 2.00 -1.54", "Se 1.72 5.00 1.95", "Se 1.56 4.79 -1.44", "Mo -1.90 -2.93 -0.51", "Se -0.02 -3.37 1.19", "Se -0.01 -3.83 -2.01", "Mo 1.86 -2.91 -0.50", "Se -3.28 -3.72 1.42", "Se -4.93 -1.08 1.52", "Se -5.21 -1.02 -1.89", "Mo -3.51 -0.20 -0.33", "Se -2.08 -1.15 -2.14"]}, "run_times": ["relaxation with r²SCAN+rVV10 in our DFT code (3 atoms): 7 s on 8 vCPUs (AMD EPYC).", "starting structures, relaxed by the learned potential PET-MAD-S 1.6 (77 atoms): 65 s on 4 vCPUs (AMD EPYC).", "r²SCAN+rVV10 relaxations in our DFT code, with searches for lower electronic states, 32 runs (77 to 78 atoms): 201 to 2,179 s each on 16 vCPUs (AMD EPYC, Intel Xeon).", "a search for resting places and paths, by the learned potential PET-MAD-S 1.6 (78 atoms): 1,130 s on 8 vCPUs (AMD EPYC).", "r²SCAN+rVV10 climbing elastic band in our DFT code, with a search for lower electronic states at its top (78 atoms): 4,708 s on 16 vCPUs (AMD EPYC 9755).", "single points in our DFT code, with searches for lower electronic states, by r²SCAN+rVV10, rev-vdW-DF2, RPBE, 5 runs (1 to 78 atoms): 65 to 4,238 s each on 16 vCPUs (AMD EPYC, AMD EPYC 9755, Intel Xeon).", "HSE06+rVV10 single point in our DFT code, started from r²SCAN+rVV10's, with searches for lower electronic states, 3 runs (78 atoms): 108 to 145 s each on one H100.", "single points in our DFT code, with searches for lower electronic states, by r²SCAN+rVV10 (77 atoms): 560 s on 16 vCPUs (AMD EPYC 9755).", "HSE06+rVV10 single point in our DFT code, started from r²SCAN+rVV10's, with searches for lower electronic states, 2 runs (1 to 77 atoms): 26 to 182 s each on one H200.", "r²SCAN+rVV10 relaxation of the solid metal in our DFT code (1 atoms): 25 s on 8 vCPUs (Intel Xeon)."]}